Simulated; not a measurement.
{"formula": "RbKPb2Cl6", "space_group": "Amm2", "property": "band gap", "method": {"name": "HSE06, without phonons or spin–orbit coupling, but for the values that name the coupling", "program": "dft", "known_error": "In our tests on 56 compounds of Tl, Pb or Bi, HSE06 without spin–orbit coupling missed the measured gap by 0.5 eV on average, and was usually too wide."}, "notes": ["The change that spin–orbit coupling makes to the gap is from HSE06 made self-consistent with it.", "If this is a halide perovskite, its gap with the coupling is far too narrow: in our tests by 0.5 eV with germanium, and in static cubic cells by 1.1 to 2.1 with tin and 1.5 with lead.", "Coordinates of k are in the reciprocal axes of the conventional cell."], "structure": {"cell": {"a": 5.637, "b": 10.815, "c": 10.854}, "sites": [["Rb", "2a", 0, 0, 0], ["K", "2a", 0, 0, 0.4339], ["Pb", "4e", 0.5, 0.2446, 0.7338], ["Cl", "2b", 0.5, 0, 0.1686], ["Cl", "2b", 0.5, 0, 0.8315], ["Cl", "4d", 0, 0.227, 0.2383], ["Cl", "4e", 0.5, 0.1666, 0.481]], "relaxed_in": "r²SCAN+rVV10", "starting_structure": "a calculated one, made by putting other elements into a structure from the Materials Project or the Crystallography Open Database and relaxing it with the learned potential PET-OMat"}, "values": {"band_gap_eV": 3.29, "gap_type": "direct", "valence_top_at": "zone-boundary point k = (0.5, 0, 0)", "conduction_bottom_at": "zone-boundary point k = (0.5, 0, 0)", "least_direct_gap_eV": 3.29, "band_gap_with_spin_orbit_eV": 2.22, "gap_type_with_spin_orbit": "indirect, but nearly direct", "least_direct_gap_with_spin_orbit_eV": 2.24}, "ground_state": {"method": "r²SCAN+rVV10", "program": "dft", "energy_above_hull_meV_per_atom": 63, "band_gap_eV": 2.91, "band_gap_with_spin_orbit_eV": 1.84, "magnetic_order": "none"}, "run_times": {"this_property": ["HSE06 single point with band energies, 2 runs (10 atoms, bands at 2 k-points): 11 s (3×3×3 k-mesh) and 13 s (36 k-points) on 16 vCPUs (AMD EPYC).", "HSE06+SOC single point with band energies (10 atoms, 3×3×3 k-mesh, bands at 2 k-points): 95 s on 16 vCPUs (AMD EPYC).", "Together these used 32 vCPU-minutes."]}}